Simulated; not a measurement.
{"formula": "EuRu4Sb12", "space_group": "Im-3", "property": "formation and cohesive energy", "units": {"formation energy": "eV per atom", "cohesive energy": "eV per atom"}, "notes": ["These energies are for 0 K, without zero-point motion, and without spin–orbit coupling unless their method names it.", "The starting structure is a calculated one from the Materials Project, with 17 atoms in the primitive cell.", "Each ground state has the lowest of a few collinear magnetic orders, which needn't be the real crystal's.", "A method without structure_from relaxed the crystal itself. Its time sums all of its runs on this crystal, with any search of magnetic orders. A method with structure_from starts from that ground state, whose runs its time leaves out, and so does one with relaxed_again_from, which then relaxes the crystal by its own method. Runs on elements and free atoms, which many crystals share, are mostly left out too. Machines differ, so like runs' times can differ severalfold. K-points are counted before symmetry."], "calculated": {"the local density approximation": [{"method": "LDA", "program": "our DFT code", "notes": ["Its PAW files were made for PBE, and in tests two programs' LDA formation energies typically differed by 0.01 eV per atom, and by 0.02 in oxides."], "values": {"formation energy": -0.336}, "magnetic_order": "ferromagnetic, undecided", "vCPU_hours": 0.62, "longest_run": "Our DFT code, LDA single point (17 atoms, 128 k-points, spin-polarised, light settings): 56 s on 4 vCPUs (Intel Xeon)"}], "GGAs": [{"method": "BLYP", "program": "our DFT code", "values": {"formation energy": -0.186}, "magnetic_order": "ferromagnetic, undecided", "vCPU_hours": 0.7, "longest_run": "Our DFT code, BLYP single point (17 atoms, 6×6×6 k-mesh, spin-polarised): 50 s on 4 vCPUs (Intel Xeon)"}, {"method": "PBE", "program": "our DFT code", "values": {"formation energy": -0.296}, "magnetic_order": "ferromagnetic, undecided", "vCPU_hours": 0.59, "longest_run": "Our DFT code, PBE single point (34 atoms, 64 k-points, spin-polarised, light settings): 38 s on 16 vCPUs (Intel Xeon)"}, {"method": "PBEsol", "program": "our DFT code", "values": {"formation energy": -0.33}, "magnetic_order": "ferromagnetic, undecided", "vCPU_hours": 0.95, "longest_run": "Our DFT code, PBEsol single point (34 atoms, 64 k-points, spin-polarised, light settings): 82 s on 16 vCPUs (AMD EPYC)"}, {"method": "revPBE", "program": "our DFT code", "values": {"formation energy": -0.283}, "magnetic_order": "ferromagnetic, undecided", "vCPU_hours": 0.52, "longest_run": "Our DFT code, revPBE single point (17 atoms, 6×6×6 k-mesh, spin-polarised): 43 s on 4 vCPUs (Intel Xeon)"}, {"method": "RPBE", "program": "our DFT code", "values": {"formation energy": -0.28}, "magnetic_order": "ferromagnetic, undecided", "vCPU_hours": 0.56, "longest_run": "Our DFT code, RPBE single point (34 atoms, 108 k-points, spin-polarised): 35 s on 16 vCPUs (AMD EPYC)"}], "GGAs with dispersion forces": [{"method": "PBE+D3", "program": "our DFT code", "values": {"formation energy": -0.334}, "magnetic_order": "ferromagnetic, undecided", "vCPU_hours": 0.52, "longest_run": "Our DFT code, PBE+D3 single point (34 atoms, 64 k-points, spin-polarised, light settings): 38 s on 16 vCPUs (Intel Xeon)"}, {"method": "revPBE+D3", "program": "our DFT code", "values": {"formation energy": -0.347}, "magnetic_order": "antiferromagnetic, undecided", "vCPU_hours": 0.76, "longest_run": "Our DFT code, revPBE+D3 single point with band energies (34 atoms, 128 k-points, bands at 32 k-points, spin-polarised): 44 s on 16 vCPUs (AMD EPYC)"}], "meta-GGAs": [{"method": "LAK", "program": "VASP 6.6.1", "values": {"formation energy": -0.305}, "magnetic_order": "ferromagnetic, undecided"}, {"method": "r²SCAN", "program": "our DFT code", "values": {"formation energy": -0.365, "cohesive energy": 3.77}, "magnetic_order": "ferromagnetic, undecided", "vCPU_hours": 0.98, "longest_run": "Our DFT code, r²SCAN single point (17 atoms, 108 k-points, spin-polarised, light settings): 72 s on 4 vCPUs (Intel Xeon)"}, {"method": "r²SCAN+D3", "program": "our DFT code", "values": {"formation energy": -0.384}, "magnetic_order": "ferromagnetic, undecided", "vCPU_hours": 0.9, "longest_run": "Our DFT code, r²SCAN+D3 single point with band energies (17 atoms, 6×6×6 k-mesh, bands at 35 k-points, spin-polarised): 41 s on 16 vCPUs (Intel Xeon)"}, {"method": "r²SCAN+D4", "program": "our DFT code", "values": {"formation energy": -0.378}, "magnetic_order": "ferromagnetic, undecided", "vCPU_hours": 0.96, "longest_run": "Our DFT code, r²SCAN+D4 single point (34 atoms, 64 k-points, spin-polarised, light settings): 95 s on 16 vCPUs (Intel Xeon)"}, {"method": "r²SCAN+rVV10", "program": "our DFT code", "values": {"formation energy": -0.374, "cohesive energy": 4.06}, "magnetic_order": "ferromagnetic, undecided", "vCPU_hours": 0.93, "longest_run": "Our DFT code, r²SCAN+rVV10 single point with band energies (17 atoms, 6×6×6 k-mesh, bands at 35 k-points, spin-polarised): 41 s on 16 vCPUs (Intel Xeon)"}, {"method": "r²SCAN+rVV10, corrected for spin–orbit coupling", "program": "our DFT code", "structure_from": "r²SCAN+rVV10", "spin_orbit_shift_from": {"formation energy": "r²SCAN+rVV10+SOC in our DFT code"}, "values": {"formation energy": -0.373}, "vCPU_hours": 2.4, "longest_run": "Our DFT code, r²SCAN+rVV10+SOC single point with density of states (17 atoms, 4×4×4 k-mesh, 8×8×8 k-mesh for the density of states): 8.9 min on 16 vCPUs (AMD EPYC)"}, {"method": "r²SCAN, corrected for spin–orbit coupling", "program": "our DFT code", "structure_from": "r²SCAN", "spin_orbit_shift_from": {"formation energy": "r²SCAN+SOC in our DFT code"}, "values": {"formation energy": -0.364}, "vCPU_hours": 2.2, "longest_run": "Our DFT code, r²SCAN+SOC single point with density of states (17 atoms, 4×4×4 k-mesh, 8×8×8 k-mesh for the density of states): 8.4 min on 16 vCPUs (AMD EPYC)"}], "hybrid functionals": [{"method": "HSE06", "program": "our DFT code", "values": {"formation energy": -0.443}, "magnetic_order": "ferromagnetic, undecided", "vCPU_hours": 5.9, "longest_run": "Our DFT code, HSE06 single point (17 atoms, 2×2×2 k-mesh, spin-polarised): 4.0 min on 16 vCPUs (AMD EPYC)", "notes_on_the_results": {"notes": ["Its formation energy is from distorted bcc Eu (space group Cmme, antiferromagnetic in the lowest state that our search found in HSE06), hcp Ru (space group P6_3/mmc) and rhombohedral Sb (space group R-3m)."]}}, {"method": "HSE06+D3", "program": "our DFT code", "values": {"formation energy": -0.503}, "magnetic_order": "ferromagnetic, undecided", "vCPU_hours": 5.6, "longest_run": "Our DFT code, HSE06+D3 relaxation (17 atoms, 2×2×2 k-mesh, spin-polarised, 6 steps): 6.3 min on 16 vCPUs (Intel Xeon)", "notes_on_the_results": {"notes": ["Its formation energy is from distorted bcc Eu (space group Cmme, antiferromagnetic in the lowest state that our search found in HSE06+D3), hcp Ru (space group P6_3/mmc) and rhombohedral Sb (space group R-3m)."]}}, {"method": "HSEsol", "program": "our DFT code", "values": {"formation energy": -0.464}, "magnetic_order": "ferromagnetic, undecided", "vCPU_hours": 16, "longest_run": "Our DFT code, HSEsol relaxation (34 atoms, 4 k-points, spin-polarised, 7 steps): 19 min on 32 vCPUs (Intel Xeon)", "notes_on_the_results": {"notes": ["Its formation energy is from distorted bcc Eu (space group Cmme, antiferromagnetic in the lowest state that our search found in HSEsol), hcp Ru (space group P6_3/mmc) and rhombohedral Sb (space group R-3m)."]}}, {"method": "PBE0", "program": "our DFT code", "values": {"formation energy": -0.465}, "magnetic_order": "ferromagnetic, undecided", "vCPU_hours": 6.9, "longest_run": "Our DFT code, PBE0 relaxation (17 atoms, 2×2×2 k-mesh, spin-polarised, 6 steps): 6.2 min on 16 vCPUs (Intel Xeon)", "notes_on_the_results": {"notes": ["Its formation energy is from distorted bcc Eu (space group Cmme, antiferromagnetic in the lowest state that our search found in PBE0), hcp Ru (space group P6_3/mmc) and rhombohedral Sb (space group R-3m)."]}}, {"method": "r²SCAN0", "program": "our DFT code", "values": {"formation energy": -0.51}, "magnetic_order": "ferromagnetic, undecided", "vCPU_hours": 5.8, "longest_run": "Our DFT code, r²SCAN0 relaxation (17 atoms, 2×2×2 k-mesh, spin-polarised, 6 steps): 4.5 min on 16 vCPUs (AMD EPYC)", "notes_on_the_results": {"notes": ["Its formation energy is from distorted bcc Eu (space group Cmme, antiferromagnetic in the lowest state that our search found in r²SCAN0), hcp Ru (space group P6_3/mmc) and rhombohedral Sb (space group R-3m)."]}}, {"method": "r²SCANh", "program": "our DFT code", "values": {"formation energy": -0.419}, "magnetic_order": "ferromagnetic, undecided", "vCPU_hours": 4.9, "longest_run": "Our DFT code, r²SCANh relaxation (17 atoms, 2×2×2 k-mesh, spin-polarised, 5 steps): 4.9 min on 16 vCPUs (AMD EPYC)", "notes_on_the_results": {"notes": ["Its formation energy is from distorted bcc Eu (space group Cmme, antiferromagnetic in the lowest state that our search found in r²SCANh), hcp Ru (space group P6_3/mmc) and rhombohedral Sb (space group R-3m)."]}}, {"method": "HSE06, corrected for spin–orbit coupling", "program": "our DFT code", "structure_from": "HSE06", "spin_orbit_shift_from": {"formation energy": "r²SCAN+SOC in our DFT code"}, "values": {"formation energy": -0.441}, "vCPU_hours": 3.0, "longest_run": "Our DFT code, r²SCAN+SOC single point with density of states (17 atoms, 4×4×4 k-mesh, 8×8×8 k-mesh for the density of states): 11 min on 16 vCPUs (Intel Xeon)", "notes_on_the_results": {"notes": ["Its formation energy is from distorted bcc Eu (space group Cmme, antiferromagnetic in the lowest state that our search found in HSE06), hcp Ru (space group P6_3/mmc) and rhombohedral Sb (space group R-3m)."]}}]}, "without_a_value": [{"methods": ["SCAN in VASP"], "why": "Our set-up doesn't run it."}, {"methods": ["B3LYP in our DFT code"], "why": "It ran, and gave no value of this that we count. Its report says: Elemental Sb couldn't be calculated in B3LYP, so there is no formation energy."}, {"methods": ["AM05 in VASP", "BEEF-vdW in VASP", "vdW-DF2 in VASP", "rev-vdW-DF2 in VASP", "optB86b-vdW in VASP", "optB88-vdW in VASP", "vdW-DF-cx in VASP", "vdW-DF3-opt2 in VASP", "rVV10 in VASP", "r²SCAN in VASP"], "why": "It gave no result. The electrons did not reach self-consistency."}, {"methods": ["revTPSS in VASP"], "why": "Our set-up doesn't run it."}, {"methods": ["MS2 in VASP"], "why": "Our set-up doesn't run it."}, {"methods": ["OFR2 in VASP"], "why": "Our set-up doesn't run it."}]}